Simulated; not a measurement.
{"formula": "TiSnO4", "space_group": "Cmmm", "property": "Raman spectrum", "method": {"name": "harmonic modes at Γ, from force constants, Born charges and Raman tensors by perturbation theory in r²SCAN, with Placzek's formula for a powder's areas at 532 nm and 300 K, off resonance", "program": "The DFT code, with our own scripts for the modes, their symmetries and their areas", "known_error": "In our tests on 40 insulators, half of 110 measured Raman lines were met within 1.4%, and nine in ten within 7%; none of those crystals had an imaginary mode at Γ."}, "notes": ["Strongest means of largest area. Widths aren't calculated, and a narrow line may stand taller.", "Only a few kinds of bond are examined in naming a mode's motion, so it may also stretch others.", "The values leave out spin–orbit coupling.", "The remaining notes are on the crystal's structure and ground state.", "The gap in r²SCAN is typically 20 to 30% too narrow, by our tests."], "caution": "Some of these results are doubtful; see the notes after them.", "values": {"lines_allowed_by_symmetry": 6, "strongest_line_cm-1": null, "strongest_line_percent_of_area": null, "strongest_line_efficiency_1e-9_per_cm_per_sr": null, "total_efficiency_1e-9_per_cm_per_sr": null, "lines": [{"frequency_cm-1": 134, "symmetry": "B1g", "area_percent_of_strongest": null, "kinetic_energy_and_motion": "O 100%"}, {"frequency_cm-1": 409, "symmetry": "B3g", "area_percent_of_strongest": null, "kinetic_energy_and_motion": "O 100%; stretches Ti–O"}, {"frequency_cm-1": 412, "symmetry": "B1g", "area_percent_of_strongest": null, "kinetic_energy_and_motion": "O 100%"}, {"frequency_cm-1": 490, "symmetry": "B2g", "area_percent_of_strongest": null, "kinetic_energy_and_motion": "O 100%; stretches Sn–O"}, {"frequency_cm-1": 610, "symmetry": "Ag", "area_percent_of_strongest": null, "kinetic_energy_and_motion": "O 100%; stretches Sn–O and Ti–O"}, {"frequency_cm-1": 785, "symmetry": "Ag", "area_percent_of_strongest": null, "kinetic_energy_and_motion": "O 100%; stretches Sn–O and Ti–O"}], "optical_modes_by_where_symmetry_allows_them": {"Raman": "2Ag + 2B1g + B2g + B3g", "infrared": "3B1u + 3B2u + 3B3u"}, "mean_electronic_permittivity": 5.24}, "structure": {"cell": {"a": 6.619, "b": 6.643, "c": 3.071}, "sites": [["Ti", "2a", 0, 0, 0], ["Sn", "2c", 0.5, 0, 0.5], ["O", "4g", 0.2969, 0, 0], ["O", "4j", 0, 0.1871, 0.5]], "relaxed_in": "r²SCAN", "starting_structure": "a calculated one from the Materials Project"}, "ground_state": {"method": "r²SCAN", "program": "dft", "energy_above_hull_meV_per_atom": 25, "magnetic_order": "none"}, "notes_on_the_results": {"notes": ["By the unsettled areas, the line of largest area, at 409 cm⁻¹ and of symmetry B3g, has an efficiency of 359 × 10⁻⁹ per cm and steradian, and 48% of the area of all the lines. Together, they have 743 × 10⁻⁹ per cm and steradian.", "The line at 610 cm⁻¹ is 88% as strong as the strongest, so a small error could make them change places.", "No strongest line or area counts as a value, since the structure is unstable as calculated.", "In the vibration at 409 cm⁻¹, with the largest move of an atom taken as 0.1 Å, the first-order changes of length include −0.08 to +0.08 Å for Ti–O (1.96 to 1.98 Å long).", "With a least direct gap of only 2.21 eV in r²SCAN, the Raman strengths are rough, and in our test a gap of 1.2 eV gave ZnO the wrong strongest line. They grow fast as a gap narrows, so any error in the gap shows in them, and a laser of 2.33 eV that is near the real gap, or above it, gives other strengths, by resonance.", "An imaginary frequency means that in r²SCAN the crystal would distort along that vibration. Moving the atoms along the vibration at 105i cm⁻¹ would lower the space group to Cmm2.", "An imaginary mode, B1u at 105i cm⁻¹, isn't Raman-active, and so isn't among the lines.", "Its harmonic spectrum, by frozen waves, has a mode of 104i cm⁻¹ at Γ, so the crystal may distort at 0 K, and all of this is for the undistorted structure."]}, "run_times": {"this_property": ["r²SCAN DFPT Γ-point phonons, permittivity and Born charges with their ground state (6 atoms, 192 k-points, further k-points of its own for the field's response): 20 s on 4 vCPUs (Intel Xeon 6975P-C).", "r²SCAN DFPT Raman tensors and χ⁽²⁾ with their ground state (6 atoms, 200 k-points, further k-points of its own for the field's response): 17 s on 16 vCPUs (AMD EPYC).", "Together these used 5.9 vCPU-minutes."]}}